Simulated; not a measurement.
{"formula": "C9H9NO3", "space_group": "P-1", "property": "relaxed structure and formation energy", "method": {"name": "r²SCAN+rVV10", "program": "dft", "known_error": "On molecular and organic crystals with hydrogen in our tests, none with a Hubbard U, it put 14 formation energies 0.1 eV per atom below their measured enthalpies, and made volumes 5% too small, on average. Its competing phases and elements may have used any of our builds. Put on one zero, their energies agreed within 0.13 meV per atom in nine of ten, but about one magnetic run in fifty ended in another state."}, "notes": ["The hull is built from a list of measured and predicted phases of these elements, in the same method. Most of those were relaxed by a learned potential and then loosely by DFT, which in a few left the potential's cell as it was.", "The formation energy leaves out zero-point energy, which matters with so much hydrogen.", "The cohesive energy is relative to free atoms, and not to free molecules.", "An organic compound can lie far above the hull and still keep, since its bonds change only over high barriers.", "The groups are judged by their atoms' distances, and leave out bonds to metals.", "A label such as C1 counts that element's sites, in the structure's order.", "The formation energy is relative to graphite, H₂ molecules, O₂ molecules and N₂ molecules.", "Our list of phases has no other structure of this formula, so none was compared."], "caution": "Some of these results are doubtful; see the notes after them.", "values": {"formation_energy_eV_per_atom": -0.132, "energy_above_hull_meV_per_atom": 374, "cohesive_energy_eV_per_atom": 4.85, "band_gap_eV": 1.87, "gap_is_direct": false, "least_direct_gap_eV": 1.89, "density_g_per_cm3": 1.47, "volume_Å3_per_atom": 9.17, "magnetic_order": "none", "covalent_groups_of_non_metals_per_formula_unit": {"C9H9NO3": 1}, "dimensions_of_bonding": 0, "is_polar": false, "nearest_neighbours_Å": {"C–H": 1.08, "O–N": 1.24, "C–O": 1.34, "C–C": 1.35}, "neighbours": {"C1, C3, C4, C7 and C9": "1 H at 1.08 to 1.09 Å and 2 C at 1.35 to 1.43 Å (C–C–C 119 to 126°)", "C2": "3 C (1 at 1.40, 1 at 1.41 and 1 at 1.43 Å)", "C5": "1 H at 1.08 Å, 1 C at 1.35 Å and 1 N at 1.41 Å (C–C–N 120°)", "C6": "1 O at 1.34 Å and 2 C at 1.40 and 1.41 Å", "C8": "3 H at 1.09 Å and 1 O at 1.43 Å", "H1, H2, H3, H4, H5, H6, H7, H8 and H9": "1 C at 1.08 to 1.09 Å", "O1 and O3": "1 N at 1.24 to 1.25 Å", "O2": "2 C at 1.34 and 1.43 Å (118° apart)", "N": "2 O at 1.24 and 1.25 Å (122° apart) and 1 C at 1.41 Å"}, "lowest_mixture_of_other_formulas": [{"formula": "C", "share_of_atoms": 0.409}, {"formula": "NH3·H2O", "space_group": "Pbca", "share_of_atoms": 0.318, "formation_energy_eV_per_atom": -0.675}, {"formula": "H2O", "space_group": "R-3", "share_of_atoms": 0.273, "formation_energy_eV_per_atom": -1.067, "structure_is_from": "the Materials Project"}], "energy_above_that_mixture_meV_per_atom": 374}, "measured": ["Measured at 90 K: a = 5.701 Å, b = 8.432 Å, c = 9.181 Å, α = 103.48°, β = 90.27° and γ = 97.26° (Harada et al., CrystEngComm, 2009; COD 7200442). The relaxed volume is 5.1% smaller. In the measured cell, the relaxed fractional coordinates put every atom but H within 0.11 Å of its measured place, and every H within 0.22 Å. A measured place of H is often rough, above all where it was found with X-rays, which hardly see H and put it too near the atom that it is bonded to.", "Measured: volume 9.22 Å³/atom (100 K, diffraction).", "Measured: volume 9.24 Å³/atom (120 K, diffraction)."], "structure": {"cell": {"a": 5.546, "b": 8.226, "c": 9.309, "alpha": 105.48, "beta": 90.8, "gamma": 98.91}, "sites": [["C", "2i", 0.0114, 0.3532, 0.1948], ["C", "2i", 0.0716, 0.1879, 0.9429], ["C", "2i", 0.1371, 0.7611, 0.109], ["C", "2i", 0.1406, 0.2466, 0.0961], ["C", "2i", 0.1814, 0.0188, 0.697], ["C", "2i", 0.1939, 0.5967, 0.8591], ["C", "2i", 0.214, 0.0783, 0.8471], ["C", "2i", 0.2661, 0.4286, 0.618], ["C", "2i", 0.2673, 0.6558, 0.0118], ["H", "2i", 0.0428, 0.0448, 0.6275], ["H", "2i", 0.0714, 0.397, 0.3118], ["H", "2i", 0.0798, 0.3572, 0.5986], ["H", "2i", 0.1979, 0.8055, 0.2261], ["H", "2i", 0.2831, 0.5347, 0.5667], ["H", "2i", 0.2987, 0.2071, 0.1381], ["H", "2i", 0.3618, 0.0383, 0.8998], ["H", "2i", 0.3947, 0.3436, 0.5724], ["H", "2i", 0.4256, 0.6153, 0.0522], ["O", "2i", 0.2811, 0.848, 0.4794], ["O", "2i", 0.3312, 0.4921, 0.7745], ["O", "2i", 0.5035, 0.1372, 0.3195], ["N", "2i", 0.3293, 0.9052, 0.6167]], "relaxed_in": "r²SCAN+rVV10", "before_relaxation": {"source": "a measured one from the Crystallography Open Database", "space_group": "P-1", "cell": {"a": 5.701, "b": 8.432, "c": 9.181, "alpha": 103.48, "beta": 90.27, "gamma": 97.26}, "sites": [["C", "2i", 0.0118, 0.3583, 0.1941], ["C", "2i", 0.0702, 0.1902, 0.9463], ["C", "2i", 0.1376, 0.7637, 0.106], ["C", "2i", 0.1409, 0.2525, 0.0968], ["C", "2i", 0.1731, 0.017, 0.7039], ["C", "2i", 0.1926, 0.5968, 0.8602], ["C", "2i", 0.2137, 0.0812, 0.8506], ["C", "2i", 0.2652, 0.4274, 0.6223], ["C", "2i", 0.2665, 0.6586, 0.0109], ["H", "2i", 0.046, 0.0304, 0.6394], ["H", "2i", 0.068, 0.3968, 0.2953], ["H", "2i", 0.111, 0.3657, 0.6127], ["H", "2i", 0.195, 0.803, 0.2097], ["H", "2i", 0.271, 0.5121, 0.5699], ["H", "2i", 0.283, 0.2208, 0.1346], ["H", "2i", 0.343, 0.0538, 0.8987], ["H", "2i", 0.381, 0.3566, 0.5839], ["H", "2i", 0.413, 0.6254, 0.0468], ["O", "2i", 0.2709, 0.847, 0.4875], ["O", "2i", 0.332, 0.4935, 0.777], ["O", "2i", 0.4996, 0.1238, 0.3168], ["N", "2i", 0.3258, 0.9077, 0.6218]]}}, "notes_on_the_results": {"notes": ["DFT reaches this structure both by itself and after a learned potential has taken the relaxation's first steps. No distortion of lower symmetry was looked for, except any that an order of spins or orbitals brings, so the crystal may be unstable against one.", "Its volume ends 5% smaller than in the measured structure from which it began. The calculation leaves out thermal and zero-point expansion.", "The strongest bonds, judged by their lengths, form separate C₉H₉O₃N groups, and the shortest contact between those is H–H at 2.18 Å. Between atoms other than H it is O–N at 3.04 Å.", "No moments survive from a start with parallel spins.", "The band gap is indirect, from the zone-boundary point k = (0.5, 0, −0.5) to a point near k = (0.24, −0.01, 0.43). The least direct gap lies at the zone-boundary point k = (0.5, 0, −0.5). Here k is in the reciprocal axes of the conventional cell.", "In our tests on crystals of molecules, so narrow a gap in r²SCAN+rVV10 was typically 25 to 40% narrower than HSE06's, which may itself be too narrow."]}, "run_times": {"relaxation_and_ground_state": ["The learned potential PET-MAD, first guess at the structure, which DFT may not use (44 atoms): 23 s on 4 vCPUs (Intel Xeon).", "r²SCAN+rVV10 single point, 2 runs (44 atoms, 24 k-points, spin-polarised): 9 to 11 s each on 16 vCPUs (AMD EPYC).", "r²SCAN+rVV10 relaxation, 4 runs (44 atoms): from 10 s (24 k-points, 2 steps) to 36 s (24 k-points, 15 steps) on 16 vCPUs (AMD EPYC), summing to 80 s.", "r²SCAN+rVV10 single point with band energies, 3 runs (44 atoms, 24 k-points): from 9 s (bands at 30 k-points) to 24 s (bands at 114 k-points) on 16 vCPUs (AMD EPYC), summing to 43 s.", "Together these used 40 vCPU-minutes."]}}